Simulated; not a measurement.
{"material": "amorphous Ca₀.₇Si₀.₃O₀.₉₅N₀.₂₄ on GaN", "family": "amorphous insulators on GaN and silicon carbide", "design": {"channel": "GaN", "host": "Ca", "guest": "Si", "share": 0.3, "nitrogen": 0.2}, "what": "one periodic stack of amorphous Ca₀.₇Si₀.₃O₀.₉₅N₀.₂₄ and GaN(0001), with two interfaces", "formula": "Ca40Ga120H18N136O59Si17", "method": "Quenched from the melt with the learned potential PET-MAD, and partly relaxed in r²SCAN with the channel's inner planes held. The barriers use this stack's line-up, HSE06 edges for the channel, and dielectric-dependent PBE0 edges for the vibrating glass. The channel is two mirrored halves, whose backs are capped with hydrogen and face each other across a gap.", "check_against_measurements": {"summary": "Barriers for holes were compared with 18 photoemission values from three groups, mostly of simple oxides on GaN. A change of insulator within one group's values was 0.63 eV off, against 1.03 eV for predicting no change, but among the metal oxides alone it was hardly better than predicting no change. Barriers for electrons failed the same check (1.6 eV off, no better than no change), and oxynitrides, the interface's own dipole and the other properties are unchecked.", "properties": {"barrier for holes": {"bar": "missed, with an error in a change of 0.63 eV, where 0.5 was allowed and predicting no change gives 1.03", "least_change_taken_as_resolved": "0.65 eV"}}, "failed": {"barrier for electrons": "an error in a change of 1.63 eV, against a bar of 0.50 and 1.60 for predicting no change"}}, "known_limit": "Against 12 measured cases on GaN and SiC, ten of this method's conduction edges were within about 0.8 eV, as often high as low. MgO's was about 3 eV too low, and that of an oxide of Al and Ti 1.5 eV too high. So a change in the barrier for electrons between insulators was no better than predicting none.", "caveats": ["By our own rule, a cell is partly crystallised if its cations' strongest Bragg peak is over half a perfect crystal's. Glassy ones have 0.15 to 0.4 of it, and some lie between.", "The hybrid's gaps of these glasses can miss those of real films by about 2 eV either way. Silica's is 9.9 eV against a measured 8.9 (Afanas'ev and Stesmans, 2000), and MgO's barriers on GaN are 2.3 eV for holes and 0.1 for electrons, against a measured 1.2 and 2.8 (Supardan and colleagues, 2019)."], "quench_ps": 13.8, "partly_crystallised": false, "strongest_bragg_peak_of_the_cations": 0.177, "barriers_ev": {"electrons": 0.876, "holes": 0.78}, "r2scan_gap_at_one_k_point_ev": 0.05, "largest_force_left_ev_angstrom": 0.241, "structure_from_learned_potential": {"lattice_angstrom": [[9.567, 5.524, 0.0], [-9.567, 5.524, 0.0], [0.0, 0.0, 50.103]], "sites_fractional": [["Ga", 0.0043, 0.5047, 0.5593], ["Ga", 0.1664, 0.8333, 0.5631], ["Ga", 0.9973, 0.0048, 0.5597], ["Ga", 0.1624, 0.3343, 0.5608], ["Ga", 0.3299, 0.6684, 0.5591], ["Ga", 0.3343, 0.1735, 0.5604], ["Ga", 0.5034, 0.4993, 0.5596], ["Ga", 0.6679, 0.8391, 0.5638], ["Ga", 0.4978, 0.0012, 0.5587], ["Ga", 0.6707, 0.3323, 0.5584], ["Ga", 0.8359, 0.6705, 0.5522], ["Ga", 0.8314, 0.1715, 0.5593], ["N", 0.1666, 0.6707, 0.5462], ["N", 0.3282, 0.0033, 0.5481], ["N", 0.1665, 0.1694, 0.5479], ["N", 0.3346, 0.4994, 0.549], ["N", 0.5011, 0.8321, 0.548], ["N", 0.5037, 0.3347, 0.5474], ["N", 0.6668, 0.6712, 0.5486], ["N", 0.829, 0.0011, 0.5477], ["N", 0.6662, 0.1669, 0.5458], ["N", 0.8356, 0.5032, 0.5461], ["N", 0.0023, 0.8397, 0.548], ["N", 0.0003, 0.3365, 0.5464], ["Ga", 0.1666, 0.6675, 0.5078], ["Ga", 0.3322, 0.0002, 0.5087], ["Ga", 0.1671, 0.1675, 0.5083], ["Ga", 0.3325, 0.4995, 0.5085], ["Ga", 0.5006, 0.8332, 0.5086], ["Ga", 0.5001, 0.3327, 0.5079], ["Ga", 0.6647, 0.6679, 0.5077], ["Ga", 0.832, 0.9999, 0.5085], ["Ga", 0.6668, 0.1661, 0.5074], ["Ga", 0.834, 0.4986, 0.5068], ["Ga", 0.0036, 0.8367, 0.5076], ["Ga", 0.0002, 0.3335, 0.5078], ["N", 0.0, 0.5, 0.4954], ["N", 0.1667, 0.8333, 0.4954], ["N", 0.0, 0.0, 0.4954], ["N", 0.1667, 0.3333, 0.4954], ["N", 0.3333, 0.6667, 0.4954], ["N", 0.3333, 0.1667, 0.4954], ["N", 0.5, 0.5, 0.4954], ["N", 0.6667, 0.8333, 0.4954], ["N", 0.5, 0.0, 0.4954], ["N", 0.6667, 0.3333, 0.4954], ["N", 0.8333, 0.6667, 0.4954], ["N", 0.8333, 0.1667, 0.4954], ["Ga", 0.0, 0.5, 0.4563], ["Ga", 0.1667, 0.8333, 0.4563], ["Ga", 0.0, 0.0, 0.4563], ["Ga", 0.1667, 0.3333, 0.4563], ["Ga", 0.3333, 0.6667, 0.4563], ["Ga", 0.3333, 0.1667, 0.4563], ["Ga", 0.5, 0.5, 0.4563], ["Ga", 0.6667, 0.8333, 0.4563], ["Ga", 0.5, 0.0, 0.4563], ["Ga", 0.6667, 0.3333, 0.4563], ["Ga", 0.8333, 0.6667, 0.4563], ["Ga", 0.8333, 0.1667, 0.4563], ["N", 0.1667, 0.6667, 0.4436], ["N", 0.3333, 1.0, 0.4436], ["N", 0.1667, 0.1667, 0.4436], ["N", 0.3333, 0.5, 0.4436], ["N", 0.5, 0.8333, 0.4436], ["N", 0.5, 0.3333, 0.4436], ["N", 0.6667, 0.6667, 0.4436], ["N", 0.8333, 1.0, 0.4436], ["N", 0.6667, 0.1667, 0.4436], ["N", 0.8333, 0.5, 0.4436], ["N", 0.0, 0.8333, 0.4436], ["N", 1.0, 0.3333, 0.4436], ["Ga", 0.1667, 0.6667, 0.4045], ["Ga", 0.3333, 1.0, 0.4045], ["Ga", 0.1667, 0.1667, 0.4045], ["Ga", 0.3333, 0.5, 0.4045], ["Ga", 0.5, 0.8333, 0.4045], ["Ga", 0.5, 0.3333, 0.4045], ["Ga", 0.6667, 0.6667, 0.4045], ["Ga", 0.8333, 1.0, 0.4045], ["Ga", 0.6667, 0.1667, 0.4045], ["Ga", 0.8333, 0.5, 0.4045], ["Ga", 0.0, 0.8333, 0.4045], ["Ga", 1.0, 0.3333, 0.4045], ["N", 0.0, 0.5, 0.3917], ["N", 0.1667, 0.8333, 0.3917], ["N", 0.0, 0.0, 0.3917], ["N", 0.1667, 0.3333, 0.3917], ["N", 0.3333, 0.6667, 0.3917], ["N", 0.3333, 0.1667, 0.3917], ["N", 0.5, 0.5, 0.3917], ["N", 0.6667, 0.8333, 0.3917], ["N", 0.5, 0.0, 0.3917], ["N", 0.6667, 0.3333, 0.3917], ["N", 0.8333, 0.6667, 0.3917], ["N", 0.8333, 0.1667, 0.3917], ["Ga", 0.0, 0.5, 0.3527], ["Ga", 0.1667, 0.8333, 0.3527], ["Ga", 0.0, 0.0, 0.3527], ["Ga", 0.1667, 0.3333, 0.3527], ["Ga", 0.3333, 0.6667, 0.3527], ["Ga", 0.3333, 0.1667, 0.3527], ["Ga", 0.5, 0.5, 0.3527], ["Ga", 0.6667, 0.8333, 0.3527], ["Ga", 0.5, 0.0, 0.3527], ["Ga", 0.6667, 0.3333, 0.3527], ["Ga", 0.8333, 0.6667, 0.3527], ["Ga", 0.8333, 0.1667, 0.3527], ["N", 0.1667, 0.6667, 0.3399], ["N", 0.3333, 1.0, 0.3399], ["N", 0.1667, 0.1667, 0.3399], ["N", 0.3333, 0.5, 0.3399], ["N", 0.5, 0.8333, 0.3399], ["N", 0.5, 0.3333, 0.3399], ["N", 0.6667, 0.6667, 0.3399], ["N", 0.8333, 1.0, 0.3399], ["N", 0.6667, 0.1667, 0.3399], ["N", 0.8333, 0.5, 0.3399], ["N", 0.0, 0.8333, 0.3399], ["N", 1.0, 0.3333, 0.3399], ["H", 0.3333, 1.0, 0.3195], ["H", 0.1667, 0.1667, 0.3195], ["H", 0.3333, 0.5, 0.3195], ["H", 0.5, 0.8333, 0.3195], ["H", 0.6667, 0.6667, 0.3195], ["H", 0.6667, 0.1667, 0.3195], ["H", 0.8333, 0.5, 0.3195], ["H", 0.0, 0.8333, 0.3195], ["H", 1.0, 0.3333, 0.3195], ["Ga", 0.9946, 0.4923, 0.9969], ["Ga", 0.166, 0.8268, 0.0004], ["Ga", 0.0067, 0.0007, 0.9992], ["Ga", 0.1608, 0.3281, 0.001], ["Ga", 0.3286, 0.6619, 0.9983], ["Ga", 0.3331, 0.1664, 0.0016], ["Ga", 0.4973, 0.4926, 0.0056], ["Ga", 0.6665, 0.8322, 0.0077], ["Ga", 0.4949, 0.9944, 0.9964], ["Ga", 0.665, 0.3259, 0.0], ["Ga", 0.8294, 0.6626, 1.0], ["Ga", 0.8234, 0.154, 0.9997], ["N", 0.1629, 0.6579, 0.0118], ["N", 0.3323, 0.9962, 0.0116], ["N", 0.1664, 0.1663, 0.0139], ["N", 0.3312, 0.4976, 0.0109], ["N", 0.4962, 0.8293, 0.011], ["N", 0.5019, 0.3307, 0.0141], ["N", 0.6636, 0.6623, 0.0128], ["N", 0.8375, 0.9946, 0.0131], ["N", 0.6583, 0.1565, 0.0121], ["N", 0.8308, 0.4965, 0.0113], ["N", 0.9984, 0.829, 0.011], ["N", 0.9927, 0.3261, 0.0114], ["Ga", 0.1651, 0.6648, 0.0515], ["Ga", 0.3337, 0.9995, 0.0516], ["Ga", 0.1667, 0.1665, 0.0526], ["Ga", 0.3316, 0.4999, 0.0525], ["Ga", 0.4973, 0.8337, 0.0524], ["Ga", 0.5006, 0.3314, 0.0532], ["Ga", 0.6677, 0.6656, 0.0537], ["Ga", 0.8368, 0.0023, 0.0529], ["Ga", 0.6652, 0.1649, 0.0516], ["Ga", 0.8336, 0.499, 0.0514], ["Ga", 0.0004, 0.8335, 0.0516], ["Ga", 0.9986, 0.333, 0.0514], ["N", 0.0, 0.5, 0.0646], ["N", 0.1667, 0.8333, 0.0646], ["N", 0.0, 0.0, 0.0646], ["N", 0.1667, 0.3333, 0.0646], ["N", 0.3333, 0.6667, 0.0646], ["N", 0.3333, 0.1667, 0.0646], ["N", 0.5, 0.5, 0.0646], ["N", 0.6667, 0.8333, 0.0646], ["N", 0.5, 0.0, 0.0646], ["N", 0.6667, 0.3333, 0.0646], ["N", 0.8333, 0.6667, 0.0646], ["N", 0.8333, 0.1667, 0.0646], ["Ga", 0.0, 0.5, 0.1037], ["Ga", 0.1667, 0.8333, 0.1037], ["Ga", 0.0, 0.0, 0.1037], ["Ga", 0.1667, 0.3333, 0.1037], ["Ga", 0.3333, 0.6667, 0.1037], ["Ga", 0.3333, 0.1667, 0.1037], ["Ga", 0.5, 0.5, 0.1037], ["Ga", 0.6667, 0.8333, 0.1037], ["Ga", 0.5, 0.0, 0.1037], ["Ga", 0.6667, 0.3333, 0.1037], ["Ga", 0.8333, 0.6667, 0.1037], ["Ga", 0.8333, 0.1667, 0.1037], ["N", 0.1667, 0.6667, 0.1165], ["N", 0.3333, 1.0, 0.1165], ["N", 0.1667, 0.1667, 0.1165], ["N", 0.3333, 0.5, 0.1165], ["N", 0.5, 0.8333, 0.1165], ["N", 0.5, 0.3333, 0.1165], ["N", 0.6667, 0.6667, 0.1165], ["N", 0.8333, 1.0, 0.1165], ["N", 0.6667, 0.1667, 0.1165], ["N", 0.8333, 0.5, 0.1165], ["N", 0.0, 0.8333, 0.1165], ["N", 1.0, 0.3333, 0.1165], ["Ga", 0.1667, 0.6667, 0.1555], ["Ga", 0.3333, 1.0, 0.1555], ["Ga", 0.1667, 0.1667, 0.1555], ["Ga", 0.3333, 0.5, 0.1555], ["Ga", 0.5, 0.8333, 0.1555], ["Ga", 0.5, 0.3333, 0.1555], ["Ga", 0.6667, 0.6667, 0.1555], ["Ga", 0.8333, 1.0, 0.1555], ["Ga", 0.6667, 0.1667, 0.1555], ["Ga", 0.8333, 0.5, 0.1555], ["Ga", 0.0, 0.8333, 0.1555], ["Ga", 1.0, 0.3333, 0.1555], ["N", 0.0, 0.5, 0.1683], ["N", 0.1667, 0.8333, 0.1683], ["N", 0.0, 0.0, 0.1683], ["N", 0.1667, 0.3333, 0.1683], ["N", 0.3333, 0.6667, 0.1683], ["N", 0.3333, 0.1667, 0.1683], ["N", 0.5, 0.5, 0.1683], ["N", 0.6667, 0.8333, 0.1683], ["N", 0.5, 0.0, 0.1683], ["N", 0.6667, 0.3333, 0.1683], ["N", 0.8333, 0.6667, 0.1683], ["N", 0.8333, 0.1667, 0.1683], ["Ga", 0.0, 0.5, 0.2073], ["Ga", 0.1667, 0.8333, 0.2073], ["Ga", 0.0, 0.0, 0.2073], ["Ga", 0.1667, 0.3333, 0.2073], ["Ga", 0.3333, 0.6667, 0.2073], ["Ga", 0.3333, 0.1667, 0.2073], ["Ga", 0.5, 0.5, 0.2073], ["Ga", 0.6667, 0.8333, 0.2073], ["Ga", 0.5, 0.0, 0.2073], ["Ga", 0.6667, 0.3333, 0.2073], ["Ga", 0.8333, 0.6667, 0.2073], ["Ga", 0.8333, 0.1667, 0.2073], ["N", 0.1667, 0.6667, 0.2201], ["N", 0.3333, 1.0, 0.2201], ["N", 0.1667, 0.1667, 0.2201], ["N", 0.3333, 0.5, 0.2201], ["N", 0.5, 0.8333, 0.2201], ["N", 0.5, 0.3333, 0.2201], ["N", 0.6667, 0.6667, 0.2201], ["N", 0.8333, 1.0, 0.2201], ["N", 0.6667, 0.1667, 0.2201], ["N", 0.8333, 0.5, 0.2201], ["N", 0.0, 0.8333, 0.2201], ["N", 1.0, 0.3333, 0.2201], ["H", 0.3333, 1.0, 0.2405], ["H", 0.1667, 0.1667, 0.2405], ["H", 0.3333, 0.5, 0.2405], ["H", 0.5, 0.8333, 0.2405], ["H", 0.6667, 0.6667, 0.2405], ["H", 0.6667, 0.1667, 0.2405], ["H", 0.8333, 0.5, 0.2405], ["H", 0.0, 0.8333, 0.2405], ["H", 1.0, 0.3333, 0.2405], ["Si", 0.5005, 0.292, 0.9485], ["Si", 0.6042, 0.5062, 0.727], ["O", 0.803, 0.2526, 0.7754], ["O", 0.2958, 0.4124, 0.7749], ["Ca", 0.629, 0.2345, 0.6661], ["O", 0.9758, 0.0236, 0.5967], ["Ca", 0.7288, 0.5184, 0.6209], ["O", 0.4907, 0.0198, 0.6509], ["N", 0.5414, 0.5539, 0.8361], ["Si", 0.3519, 0.2565, 0.8992], ["Ca", 0.6659, 0.937, 0.937], ["Si", 0.1684, 0.4548, 0.7081], ["Si", 0.1572, 0.6597, 0.6084], ["O", 0.8188, 0.8811, 0.6851], ["Si", 0.8074, 0.1134, 0.8902], ["O", 0.1791, 0.8104, 0.9626], ["O", 0.9608, 0.1308, 0.779], ["O", 0.6079, 0.7018, 0.9312], ["Si", 0.3094, 0.7964, 0.9466], ["Ca", 0.4544, 0.8729, 0.8024], ["Si", 0.3889, 0.5542, 0.7565], ["O", 0.9571, 0.682, 0.8104], ["N", 0.85, 0.1975, 0.5982], ["N", 0.3145, 0.5484, 0.7269], ["O", 0.4541, 0.9399, 0.9582], ["O", 0.3343, 0.1539, 0.7547], ["Si", 0.7889, 0.0964, 0.7786], ["O", 0.0412, 0.5875, 0.7572], ["Ca", 0.1379, 0.4012, 0.6425], ["N", 0.7573, 0.9985, 0.7482], ["Ca", 0.3434, 0.0159, 0.6181], ["O", 0.6465, 0.9859, 0.8847], ["Ca", 0.3683, 0.8086, 0.6703], ["N", 0.2688, 0.8042, 0.914], ["O", 0.6191, 0.2407, 0.856], ["Ca", 0.6694, 0.7791, 0.7796], ["O", 0.8058, 0.6703, 0.9623], ["O", 0.6717, 0.6229, 0.7019], ["O", 0.3472, 0.212, 0.599], ["O", 0.1666, 0.3215, 0.9621], ["N", 0.3396, 0.2016, 0.9643], ["Ca", 0.1348, 0.6696, 0.7998], ["Si", 0.3435, 0.0573, 0.7779], ["O", 0.8388, 0.3743, 0.6403], ["O", 0.9707, 0.149, 0.6405], ["Si", 0.9168, 0.002, 0.7552], ["O", 0.9471, 0.7241, 0.7014], ["Ca", 0.8621, 0.8903, 0.6348], ["N", 0.6915, 0.003, 0.8048], ["Ca", 0.4627, 0.3107, 0.8441], ["Ca", 0.5909, 0.7856, 0.7067], ["Ca", 0.9229, 0.3579, 0.8471], ["O", 0.5004, 0.0126, 0.5942], ["O", 0.9311, 0.5411, 0.8687], ["Ca", 0.0436, 0.0606, 0.881], ["O", 0.0437, 0.3305, 0.7264], ["O", 0.3954, 0.6838, 0.7756], ["Ca", 0.0335, 0.8256, 0.7416], ["N", 0.5534, 0.5781, 0.7524], ["Ca", 0.5954, 0.0783, 0.7325], ["O", 0.8741, 0.0534, 0.9117], ["Ca", 0.9426, 0.2754, 0.9413], ["Ca", 0.2441, 0.2509, 0.7287], ["Ca", 0.3571, 0.5024, 0.9339], ["Ca", 0.5967, 0.6368, 0.8846], ["Ca", 0.4749, 0.3607, 0.7796], ["O", 0.9216, 0.8772, 0.8497], ["N", 0.0057, 0.5055, 0.598], ["Ca", 0.6449, 0.0146, 0.6207], ["O", 0.4897, 0.7015, 0.6645], ["Ca", 0.0319, 0.9079, 0.8083], ["O", 0.2947, 0.6497, 0.5961], ["Ca", 0.8279, 0.5233, 0.779], ["Ca", 0.7497, 0.9323, 0.8432], ["Ca", 0.6256, 0.1988, 0.8098], ["Ca", 0.445, 0.4776, 0.6748], ["Ca", 0.8139, 0.6226, 0.8416], ["O", 0.7514, 0.219, 0.701], ["N", 0.5915, 0.684, 0.8332], ["O", 0.5252, 0.3438, 0.6404], ["O", 0.6532, 0.4139, 0.8076], ["Si", 0.4247, 0.3535, 0.6173], ["O", 0.3231, 0.6648, 0.9594], ["Si", 0.6804, 0.6097, 0.9401], ["O", 0.3415, 0.417, 0.6334], ["N", 0.8251, 0.6815, 0.6529], ["Si", 0.8232, 0.7327, 0.6845], ["O", 0.4842, 0.0451, 0.7738], ["Ca", 0.9883, 0.609, 0.6647], ["O", 0.4714, 0.3747, 0.7124], ["O", 0.7201, 0.3484, 0.5944], ["Si", 0.9844, 0.1672, 0.6081], ["N", 0.1998, 0.191, 0.9183], ["O", 0.9013, 0.1494, 0.8627], ["O", 0.0888, 0.453, 0.8156], ["O", 0.1103, 0.5563, 0.697], ["O", 0.1769, 0.6444, 0.6409], ["O", 0.2987, 0.7415, 0.8344], ["O", 0.7134, 0.4629, 0.7391], ["O", 0.5284, 0.4905, 0.5976], ["Ca", 0.2663, 0.7244, 0.7375], ["Si", 0.8595, 0.3548, 0.6082], ["Ca", 0.2609, 0.0055, 0.9335], ["O", 0.1996, 0.3694, 0.685], ["Ca", 0.9804, 0.6466, 0.9385], ["N", 0.1584, 0.8081, 0.6003], ["O", 0.2112, 0.8963, 0.7781], ["O", 0.8172, 0.2545, 0.9022], ["O", 0.3007, 0.1377, 0.8744], ["O", 0.4444, 0.8753, 0.7128], ["Ca", 0.1606, 0.7095, 0.8705], ["Ca", 0.3167, 0.5474, 0.8218], ["Ca", 0.9021, 0.1238, 0.7005], ["O", 0.0287, 0.0531, 0.7306], ["Si", 0.1849, 0.1882, 0.9519], ["O", 0.0593, 0.0371, 0.9627], ["O", 0.5374, 0.464, 0.9513], ["O", 0.981, 0.4798, 0.96], ["N", 0.4769, 0.2284, 0.9166], ["N", 0.4192, 0.4249, 0.8893], ["Ca", 0.0597, 0.369, 0.7734], ["O", 0.7886, 0.1042, 0.9648], ["O", 0.6683, 0.834, 0.6018], ["Ca", 0.8923, 0.4257, 0.7236], ["O", 0.372, 0.1444, 0.8063], ["Ca", 0.4851, 0.0627, 0.8836], ["N", 0.8972, 0.8574, 0.7702], ["Ca", 0.72, 0.3828, 0.8935], ["Ca", 0.4714, 0.6542, 0.6199], ["O", 0.7503, 0.5837, 0.9137], ["O", 0.1286, 0.3032, 0.5979], ["O", 0.6305, 0.2957, 0.9636]]}, "structure_after_r2scan": {"lattice_angstrom": [[9.567, 5.524, 0.0], [-9.567, 5.524, 0.0], [0.0, 0.0, 50.103]], "sites_fractional": [["Ga", 0.0014, 0.5041, 0.5596], ["Ga", 0.1637, 0.8327, 0.5633], ["Ga", 0.9988, 0.0027, 0.559], ["Ga", 0.1627, 0.3341, 0.5608], ["Ga", 0.3288, 0.6675, 0.5602], ["Ga", 0.3342, 0.1728, 0.5603], ["Ga", 0.5058, 0.5005, 0.5596], ["Ga", 0.6664, 0.8339, 0.5629], ["Ga", 0.499, 0.0015, 0.5592], ["Ga", 0.6747, 0.3348, 0.5582], ["Ga", 0.8358, 0.6712, 0.5646], ["Ga", 0.8322, 0.1698, 0.5596], ["N", 0.1668, 0.6697, 0.5467], ["N", 0.3297, 0.0032, 0.5484], ["N", 0.1677, 0.1707, 0.5476], ["N", 0.3342, 0.4993, 0.5493], ["N", 0.4992, 0.8314, 0.5482], ["N", 0.5042, 0.3339, 0.5476], ["N", 0.6663, 0.6699, 0.5481], ["N", 0.8295, 0.0004, 0.5477], ["N", 0.6672, 0.1663, 0.546], ["N", 0.8365, 0.5054, 0.5466], ["N", 0.0011, 0.8374, 0.5482], ["N", 0.0005, 0.3358, 0.5467], ["Ga", 0.1664, 0.6675, 0.5083], ["Ga", 0.3316, 0.9997, 0.509], ["Ga", 0.1668, 0.1671, 0.5083], ["Ga", 0.3333, 0.4999, 0.5089], ["Ga", 0.5006, 0.8328, 0.5088], ["Ga", 0.5007, 0.3331, 0.5081], ["Ga", 0.6679, 0.668, 0.509], ["Ga", 0.8319, 0.9995, 0.5085], ["Ga", 0.667, 0.1666, 0.5076], ["Ga", 0.8345, 0.5021, 0.5083], ["Ga", 0.0001, 0.8328, 0.5091], ["Ga", 0.0001, 0.334, 0.5081], ["N", 0.0, 0.5, 0.4954], ["N", 0.1667, 0.8333, 0.4954], ["N", 0.0, 0.0, 0.4954], ["N", 0.1667, 0.3333, 0.4954], ["N", 0.3333, 0.6667, 0.4954], ["N", 0.3333, 0.1667, 0.4954], ["N", 0.5, 0.5, 0.4954], ["N", 0.6667, 0.8333, 0.4954], ["N", 0.5, 0.0, 0.4954], ["N", 0.6667, 0.3333, 0.4954], ["N", 0.8333, 0.6667, 0.4954], ["N", 0.8333, 0.1667, 0.4954], ["Ga", 0.0, 0.5, 0.4563], ["Ga", 0.1667, 0.8333, 0.4563], ["Ga", 0.0, 0.0, 0.4563], ["Ga", 0.1667, 0.3333, 0.4563], ["Ga", 0.3333, 0.6667, 0.4563], ["Ga", 0.3333, 0.1667, 0.4563], ["Ga", 0.5, 0.5, 0.4563], ["Ga", 0.6667, 0.8333, 0.4563], ["Ga", 0.5, 0.0, 0.4563], ["Ga", 0.6667, 0.3333, 0.4563], ["Ga", 0.8333, 0.6667, 0.4563], ["Ga", 0.8333, 0.1667, 0.4563], ["N", 0.1667, 0.6667, 0.4436], ["N", 0.3333, 1.0, 0.4436], ["N", 0.1667, 0.1667, 0.4436], ["N", 0.3333, 0.5, 0.4436], ["N", 0.5, 0.8333, 0.4436], ["N", 0.5, 0.3333, 0.4436], ["N", 0.6667, 0.6667, 0.4436], ["N", 0.8333, 1.0, 0.4436], ["N", 0.6667, 0.1667, 0.4436], ["N", 0.8333, 0.5, 0.4436], ["N", 0.0, 0.8333, 0.4436], ["N", 1.0, 0.3333, 0.4436], ["Ga", 0.1667, 0.6667, 0.4045], ["Ga", 0.3333, 1.0, 0.4045], ["Ga", 0.1667, 0.1667, 0.4045], ["Ga", 0.3333, 0.5, 0.4045], ["Ga", 0.5, 0.8333, 0.4045], ["Ga", 0.5, 0.3333, 0.4045], ["Ga", 0.6667, 0.6667, 0.4045], ["Ga", 0.8333, 1.0, 0.4045], ["Ga", 0.6667, 0.1667, 0.4045], ["Ga", 0.8333, 0.5, 0.4045], ["Ga", 0.0, 0.8333, 0.4045], ["Ga", 1.0, 0.3333, 0.4045], ["N", 0.0, 0.5, 0.3917], ["N", 0.1667, 0.8333, 0.3917], ["N", 0.0, 0.0, 0.3917], ["N", 0.1667, 0.3333, 0.3917], ["N", 0.3333, 0.6667, 0.3917], ["N", 0.3333, 0.1667, 0.3917], ["N", 0.5, 0.5, 0.3917], ["N", 0.6667, 0.8333, 0.3917], ["N", 0.5, 0.0, 0.3917], ["N", 0.6667, 0.3333, 0.3917], ["N", 0.8333, 0.6667, 0.3917], ["N", 0.8333, 0.1667, 0.3917], ["Ga", 0.0, 0.5, 0.3527], ["Ga", 0.1667, 0.8333, 0.3527], ["Ga", 0.0, 0.0, 0.3527], ["Ga", 0.1667, 0.3333, 0.3527], ["Ga", 0.3333, 0.6667, 0.3527], ["Ga", 0.3333, 0.1667, 0.3527], ["Ga", 0.5, 0.5, 0.3527], ["Ga", 0.6667, 0.8333, 0.3527], ["Ga", 0.5, 0.0, 0.3527], ["Ga", 0.6667, 0.3333, 0.3527], ["Ga", 0.8333, 0.6667, 0.3527], ["Ga", 0.8333, 0.1667, 0.3527], ["N", 0.1667, 0.6667, 0.3399], ["N", 0.3333, 1.0, 0.3399], ["N", 0.1667, 0.1667, 0.3399], ["N", 0.3333, 0.5, 0.3399], ["N", 0.5, 0.8333, 0.3399], ["N", 0.5, 0.3333, 0.3399], ["N", 0.6667, 0.6667, 0.3399], ["N", 0.8333, 1.0, 0.3399], ["N", 0.6667, 0.1667, 0.3399], ["N", 0.8333, 0.5, 0.3399], ["N", 0.0, 0.8333, 0.3399], ["N", 1.0, 0.3333, 0.3399], ["H", 0.3333, 1.0, 0.3195], ["H", 0.1667, 0.1667, 0.3195], ["H", 0.3333, 0.5, 0.3195], ["H", 0.5, 0.8333, 0.3195], ["H", 0.6667, 0.6667, 0.3195], ["H", 0.6667, 0.1667, 0.3195], ["H", 0.8333, 0.5, 0.3195], ["H", 0.0, 0.8333, 0.3195], ["H", 1.0, 0.3333, 0.3195], ["Ga", 0.9993, 0.4985, 0.997], ["Ga", 0.1684, 0.8317, 0.0007], ["Ga", 0.0054, 0.0038, 0.9989], ["Ga", 0.165, 0.3299, 0.9999], ["Ga", 0.3349, 0.669, 0.0006], ["Ga", 0.3374, 0.1711, 0.0006], ["Ga", 0.505, 0.5, 0.0053], ["Ga", 0.6682, 0.8333, 0.994], ["Ga", 0.4979, 0.9938, 0.9979], ["Ga", 0.6685, 0.3293, 0.9999], ["Ga", 0.8302, 0.667, 0.9998], ["Ga", 0.8282, 0.1571, 0.9995], ["N", 0.1645, 0.6625, 0.0126], ["N", 0.3347, 0.0013, 0.0119], ["N", 0.1708, 0.1696, 0.0134], ["N", 0.334, 0.4987, 0.0112], ["N", 0.4983, 0.8327, 0.0129], ["N", 0.5046, 0.334, 0.0139], ["N", 0.668, 0.6668, 0.0133], ["N", 0.8393, 0.9984, 0.0128], ["N", 0.6624, 0.1609, 0.0123], ["N", 0.8339, 0.5001, 0.0114], ["N", 0.0009, 0.8327, 0.0113], ["N", 0.9994, 0.3323, 0.0112], ["Ga", 0.1658, 0.6655, 0.0515], ["Ga", 0.3347, 0.0001, 0.0514], ["Ga", 0.1664, 0.1665, 0.052], ["Ga", 0.3322, 0.4999, 0.0521], ["Ga", 0.5012, 0.8344, 0.0512], ["Ga", 0.5009, 0.3324, 0.0527], ["Ga", 0.6685, 0.6694, 0.0521], ["Ga", 0.8339, 0.9993, 0.051], ["Ga", 0.6656, 0.1648, 0.0514], ["Ga", 0.8338, 0.5002, 0.051], ["Ga", 0.0, 0.834, 0.0513], ["Ga", 0.999, 0.333, 0.0509], ["N", 0.0, 0.5, 0.0646], ["N", 0.1667, 0.8333, 0.0646], ["N", 0.0, 0.0, 0.0646], ["N", 0.1667, 0.3333, 0.0646], ["N", 0.3333, 0.6667, 0.0646], ["N", 0.3333, 0.1667, 0.0646], ["N", 0.5, 0.5, 0.0646], ["N", 0.6667, 0.8333, 0.0646], ["N", 0.5, 0.0, 0.0646], ["N", 0.6667, 0.3333, 0.0646], ["N", 0.8333, 0.6667, 0.0646], ["N", 0.8333, 0.1667, 0.0646], ["Ga", 0.0, 0.5, 0.1037], ["Ga", 0.1667, 0.8333, 0.1037], ["Ga", 0.0, 0.0, 0.1037], ["Ga", 0.1667, 0.3333, 0.1037], ["Ga", 0.3333, 0.6667, 0.1037], ["Ga", 0.3333, 0.1667, 0.1037], ["Ga", 0.5, 0.5, 0.1037], ["Ga", 0.6667, 0.8333, 0.1037], ["Ga", 0.5, 0.0, 0.1037], ["Ga", 0.6667, 0.3333, 0.1037], ["Ga", 0.8333, 0.6667, 0.1037], ["Ga", 0.8333, 0.1667, 0.1037], ["N", 0.1667, 0.6667, 0.1165], ["N", 0.3333, 1.0, 0.1165], ["N", 0.1667, 0.1667, 0.1165], ["N", 0.3333, 0.5, 0.1165], ["N", 0.5, 0.8333, 0.1165], ["N", 0.5, 0.3333, 0.1165], ["N", 0.6667, 0.6667, 0.1165], ["N", 0.8333, 1.0, 0.1165], ["N", 0.6667, 0.1667, 0.1165], ["N", 0.8333, 0.5, 0.1165], ["N", 0.0, 0.8333, 0.1165], ["N", 1.0, 0.3333, 0.1165], ["Ga", 0.1667, 0.6667, 0.1555], ["Ga", 0.3333, 1.0, 0.1555], ["Ga", 0.1667, 0.1667, 0.1555], ["Ga", 0.3333, 0.5, 0.1555], ["Ga", 0.5, 0.8333, 0.1555], ["Ga", 0.5, 0.3333, 0.1555], ["Ga", 0.6667, 0.6667, 0.1555], ["Ga", 0.8333, 1.0, 0.1555], ["Ga", 0.6667, 0.1667, 0.1555], ["Ga", 0.8333, 0.5, 0.1555], ["Ga", 0.0, 0.8333, 0.1555], ["Ga", 1.0, 0.3333, 0.1555], ["N", 0.0, 0.5, 0.1683], ["N", 0.1667, 0.8333, 0.1683], ["N", 0.0, 0.0, 0.1683], ["N", 0.1667, 0.3333, 0.1683], ["N", 0.3333, 0.6667, 0.1683], ["N", 0.3333, 0.1667, 0.1683], ["N", 0.5, 0.5, 0.1683], ["N", 0.6667, 0.8333, 0.1683], ["N", 0.5, 0.0, 0.1683], ["N", 0.6667, 0.3333, 0.1683], ["N", 0.8333, 0.6667, 0.1683], ["N", 0.8333, 0.1667, 0.1683], ["Ga", 0.0, 0.5, 0.2073], ["Ga", 0.1667, 0.8333, 0.2073], ["Ga", 0.0, 0.0, 0.2073], ["Ga", 0.1667, 0.3333, 0.2073], ["Ga", 0.3333, 0.6667, 0.2073], ["Ga", 0.3333, 0.1667, 0.2073], ["Ga", 0.5, 0.5, 0.2073], ["Ga", 0.6667, 0.8333, 0.2073], ["Ga", 0.5, 0.0, 0.2073], ["Ga", 0.6667, 0.3333, 0.2073], ["Ga", 0.8333, 0.6667, 0.2073], ["Ga", 0.8333, 0.1667, 0.2073], ["N", 0.1667, 0.6667, 0.2201], ["N", 0.3333, 1.0, 0.2201], ["N", 0.1667, 0.1667, 0.2201], ["N", 0.3333, 0.5, 0.2201], ["N", 0.5, 0.8333, 0.2201], ["N", 0.5, 0.3333, 0.2201], ["N", 0.6667, 0.6667, 0.2201], ["N", 0.8333, 1.0, 0.2201], ["N", 0.6667, 0.1667, 0.2201], ["N", 0.8333, 0.5, 0.2201], ["N", 0.0, 0.8333, 0.2201], ["N", 1.0, 0.3333, 0.2201], ["H", 0.3333, 1.0, 0.2405], ["H", 0.1667, 0.1667, 0.2405], ["H", 0.3333, 0.5, 0.2405], ["H", 0.5, 0.8333, 0.2405], ["H", 0.6667, 0.6667, 0.2405], ["H", 0.6667, 0.1667, 0.2405], ["H", 0.8333, 0.5, 0.2405], ["H", 0.0, 0.8333, 0.2405], ["H", 1.0, 0.3333, 0.2405], ["Si", 0.5136, 0.3102, 0.948], ["Si", 0.6103, 0.5086, 0.7259], ["O", 0.8125, 0.2389, 0.7695], ["O", 0.3026, 0.3922, 0.7703], ["Ca", 0.6322, 0.23, 0.6656], ["O", 0.9836, 0.0287, 0.596], ["Ca", 0.7241, 0.5099, 0.6195], ["O", 0.4932, 0.0125, 0.6519], ["N", 0.5652, 0.5703, 0.839], ["Si", 0.3625, 0.2779, 0.8988], ["Ca", 0.685, 0.9495, 0.9401], ["Si", 0.17, 0.4568, 0.7095], ["Si", 0.155, 0.6594, 0.6093], ["O", 0.8017, 0.8755, 0.6829], ["Si", 0.8204, 0.1378, 0.8895], ["O", 0.1851, 0.8191, 0.9634], ["O", 0.9574, 0.1095, 0.7764], ["O", 0.6166, 0.7141, 0.9297], ["Si", 0.3148, 0.7999, 0.9489], ["Ca", 0.4497, 0.8786, 0.7996], ["Si", 0.3973, 0.546, 0.7556], ["O", 0.9626, 0.7124, 0.812], ["N", 0.8529, 0.1946, 0.5986], ["N", 0.3256, 0.5511, 0.7259], ["O", 0.4572, 0.9473, 0.9596], ["O", 0.2714, 0.0837, 0.7491], ["Si", 0.7889, 0.0823, 0.776], ["O", 0.0321, 0.5585, 0.7633], ["Ca", 0.1413, 0.4083, 0.641], ["N", 0.7409, 0.9705, 0.7482], ["Ca", 0.3501, 0.0171, 0.6185], ["O", 0.6585, 0.0195, 0.8828], ["Ca", 0.3601, 0.8016, 0.6713], ["N", 0.2774, 0.8002, 0.9162], ["O", 0.6606, 0.2806, 0.8519], ["Ca", 0.6654, 0.7722, 0.7812], ["O", 0.8183, 0.6779, 0.9618], ["O", 0.6655, 0.6159, 0.6999], ["O", 0.341, 0.2046, 0.5989], ["O", 0.174, 0.3204, 0.9605], ["N", 0.3509, 0.2103, 0.9632], ["Ca", 0.1238, 0.6624, 0.8037], ["Si", 0.329, 0.0356, 0.7746], ["O", 0.84, 0.3674, 0.6407], ["O", 0.9769, 0.1521, 0.641], ["Si", 0.9033, 0.9812, 0.7513], ["O", 0.9487, 0.7421, 0.6989], ["Ca", 0.8623, 0.857, 0.6253], ["N", 0.6906, 0.0067, 0.803], ["Ca", 0.494, 0.3353, 0.8364], ["Ca", 0.5798, 0.7751, 0.7074], ["Ca", 0.937, 0.3814, 0.8512], ["O", 0.5067, 0.0133, 0.5947], ["O", 0.9646, 0.5796, 0.8716], ["Ca", 0.0597, 0.0915, 0.8791], ["O", 0.0582, 0.3306, 0.7292], ["O", 0.4021, 0.6673, 0.7772], ["Ca", 0.0679, 0.8747, 0.7332], ["N", 0.5665, 0.5822, 0.7518], ["Ca", 0.5966, 0.0677, 0.731], ["O", 0.8854, 0.0783, 0.9112], ["Ca", 0.96, 0.2979, 0.9402], ["Ca", 0.2224, 0.2459, 0.7309], ["Ca", 0.3707, 0.5239, 0.9374], ["Ca", 0.5859, 0.64, 0.8858], ["Ca", 0.4839, 0.3283, 0.7681], ["O", 0.9479, 0.9243, 0.8475], ["N", 0.0076, 0.5028, 0.5985], ["Ca", 0.6492, 0.0095, 0.6212], ["O", 0.4729, 0.6865, 0.6654], ["Ca", 0.0453, 0.9433, 0.8058], ["O", 0.2946, 0.648, 0.5978], ["Ca", 0.8335, 0.5925, 0.7758], ["Ca", 0.756, 0.954, 0.843], ["Ca", 0.6704, 0.2269, 0.8045], ["Ca", 0.4316, 0.4692, 0.6767], ["Ca", 0.8589, 0.6907, 0.8485], ["O", 0.7552, 0.207, 0.7003], ["N", 0.613, 0.7025, 0.8362], ["O", 0.5188, 0.3276, 0.6398], ["O", 0.6392, 0.406, 0.799], ["Si", 0.4191, 0.3446, 0.6175], ["O", 0.3237, 0.6694, 0.9625], ["Si", 0.6917, 0.6276, 0.9401], ["O", 0.34, 0.4087, 0.635], ["N", 0.8147, 0.6687, 0.652], ["Si", 0.8161, 0.734, 0.6823], ["O", 0.4989, 0.0988, 0.7715], ["Ca", 0.9755, 0.5955, 0.6669], ["O", 0.4657, 0.3678, 0.7162], ["O", 0.7207, 0.3401, 0.5945], ["Si", 0.9887, 0.1677, 0.6085], ["N", 0.2082, 0.1692, 0.917], ["O", 0.9131, 0.1701, 0.8619], ["O", 0.1026, 0.4547, 0.819], ["O", 0.1048, 0.5571, 0.7016], ["O", 0.1673, 0.6424, 0.6422], ["O", 0.3171, 0.7512, 0.8341], ["O", 0.7182, 0.4614, 0.737], ["O", 0.5191, 0.4822, 0.5979], ["Ca", 0.2533, 0.7095, 0.7404], ["Si", 0.8611, 0.3513, 0.6084], ["Ca", 0.2998, 0.0211, 0.9324], ["O", 0.187, 0.37, 0.6846], ["Ca", 0.9951, 0.6628, 0.9375], ["N", 0.1642, 0.8106, 0.6006], ["O", 0.255, 0.8641, 0.7751], ["O", 0.8433, 0.2883, 0.8997], ["O", 0.3427, 0.1863, 0.8708], ["O", 0.4316, 0.8659, 0.7144], ["Ca", 0.2, 0.7134, 0.8739], ["Ca", 0.3416, 0.5641, 0.8227], ["Ca", 0.9119, 0.1224, 0.6909], ["O", 0.0102, 0.0458, 0.7258], ["Si", 0.1908, 0.1841, 0.9502], ["O", 0.0659, 0.0398, 0.9631], ["O", 0.5513, 0.4811, 0.9524], ["O", 0.9922, 0.4957, 0.9603], ["N", 0.4991, 0.2606, 0.9151], ["N", 0.3941, 0.444, 0.8954], ["Ca", 0.0641, 0.3641, 0.7766], ["O", 0.8069, 0.1372, 0.9639], ["O", 0.6651, 0.8299, 0.6011], ["Ca", 0.8853, 0.3953, 0.7303], ["O", 0.3099, 0.1027, 0.8022], ["Ca", 0.5128, 0.1094, 0.8787], ["N", 0.9023, 0.8419, 0.7653], ["Ca", 0.7421, 0.4141, 0.8924], ["Ca", 0.4728, 0.6484, 0.6206], ["O", 0.7586, 0.6015, 0.913], ["O", 0.1317, 0.3049, 0.5982], ["O", 0.6385, 0.3065, 0.9636]]}, "definitions": "The barrier for holes is the channel's valence edge less the insulator's, and that for electrons is the insulator's conduction edge less the channel's. By our own rule, the glass's valence edge passes over one filled level for every 20 anions, which in oxides usually puts it 0.2 to 0.7 eV under the highest, and with nitrogen can put it further. Its conduction edge passes over up to as many empty levels that are spread over fewer than ten atoms.", "run_times": ["r²SCAN and HSE06 on the channel's crystal (4 atoms): 11 s on 16 vCPUs (Intel Xeon).", "melt, quench and vibrations of the glass with PET-MAD, 6 runs (116 atoms): 1,782 to 2,125 s each on 4 vCPUs (AMD EPYC).", "r²SCAN relaxation of the glass in the DFT code, 6 runs (116 atoms): 128 to 1,029 s each on 16 vCPUs (AMD EPYC, Intel Xeon).", "levels of the glass in the DFT code, once with HSE06 and twice with dielectric-dependent PBE0, 6 runs (116 atoms): 261 to 667 s each on 16 vCPUs (AMD EPYC, Intel Xeon).", "melt and quench of the insulator on the channel with PET-MAD, 10 runs (300 atoms): 845 to 1,968 s each on 16 vCPUs (AMD EPYC, Intel Xeon).", "r²SCAN relaxation of the stack in the DFT code, 10 runs (390 atoms): 412 to 1,618 s each on 16 vCPUs (AMD EPYC, Intel Xeon)."]}